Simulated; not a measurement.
{"formula": "KC3O3", "space_group": "Fddd", "property": "dielectric response", "method": {"name": "r²SCAN perturbation theory, at 0 K", "program": "dft", "known_error": "In our tests against measurements, in r²SCAN, electronic permittivities of main-group and closed-shell compounds were typically 4% too high (65 crystals), and static ones under 20 were 4% off (85, mostly measured at room temperature)."}, "notes": ["In our tests on crystals that have gaps under 1.5 eV and no Pb or Bi, the electronic permittivity was up to 40% off.", "The indices and the reflectance, at normal incidence, hold well below the gap and above the vibrations, and the polarisability is by Clausius and Mossotti's relation. A single permittivity is a mean over directions, and the single index and the reflectance follow from the mean electronic permittivity. The principal indices are listed lowest first, and the birefringence is their spread.", "Tensors have x along a and y in the plane of a and b, and a Born tensor is that of the atom at its site's listed position, with a row for each direction of the field. An element's sites are numbered in the structure's order.", "The listed frequencies are harmonic, at Γ and transverse, with each degenerate set given once. Stability away from Γ wasn't calculated.", "The remaining notes are on the crystal's structure and ground state.", "The gap in r²SCAN is typically 20 to 30% too narrow, by our tests."], "caution": "Some of these results are doubtful; see the notes after them.", "values": {"static_permittivity": 5.91, "electronic_permittivity": 3.24, "ionic_permittivity": 2.67, "refractive_index": 1.8, "principal_refractive_indices": [1.427, 1.916, 2.003], "birefringence": 0.576, "reflectance_below_the_gap": 0.082, "electronic_polarisability_Å3_per_formula_unit": 10.2, "static_permittivity_tensor": [[7.54, 0, 0], [0, 4.06, 0], [0, 0, 6.14]], "electronic_permittivity_tensor": [[3.67, 0, 0], [0, 2.04, 0], [0, 0, 4.01]], "born_charges_e": [{"site": "K", "mean": 1.33, "tensor": [[1.52, 0, 0.37], [0, 1.13, 0], [0.43, 0, 1.33]]}, {"site": "C1", "mean": 1.06, "tensor": [[-0.8, 0.15, 0], [0.06, 0.25, 0], [0, 0, 3.74]]}, {"site": "C2", "mean": 0.93, "tensor": [[2.26, -0.1, 1.76], [-0.12, 0.24, -0.02], [2.05, 0.01, 0.3]]}, {"site": "O1", "mean": -1.47, "tensor": [[-0.43, -0.16, 0], [0.03, -0.65, 0], [0, 0, -3.34]]}, {"site": "O2", "mean": -1.39, "tensor": [[-2.41, -0.19, -1.08], [-0.13, -0.6, -0.07], [-1.29, -0.03, -1.16]]}], "infrared_active_frequencies_cm-1": [60, 96, 101, 118, 127, 135, 151, 162, 169, 181, 240, 358, 396, 400, 411, 448, 461, 463, 686, 738, 833, 866, 1068, 1070, 1269, 1297, 1495, 1514, 1582, 1634], "permittivity_that_each_adds": [0.6, 0.29, 0.01, 0.01, 0.03, 0.15, 0.12, 0.01, 0.43, 0.37, 0.21, 0.0, 0.02, 0.02, 0.0, 0.0, 0.0, 0.0, 0.0, 0.0, 0.0, 0.0, 0.0, 0.0, 0.0, 0.0, 0.21, 0.16, 0.0, 0.0], "other_optical_frequencies_cm-1": [56, 58, 60, 95, 96, 104, 106, 113, 119, 128, 130, 143, 143, 146, 156, 167, 171, 270, 359, 361, 361, 399, 403, 410, 442, 447, 450, 463, 470, 546, 547, 685, 736, 741, 741, 831, 866, 1069, 1071, 1270, 1272, 1273, 1298, 1515, 1551, 1581, 1584, 1599, 1634, 1667, 1676], "highest_polar_longitudinal_frequency_cm-1": 1636}, "structure": {"origin_choice": 2, "cell": {"a": 8.412, "b": 12.119, "c": 15.658}, "sites": [["K", "16f", 0.125, 0.2728, 0.125], ["C", "16g", 0.125, 0.125, 0.5305], ["C", "32h", 0.0267, 0.3699, 0.922], ["O", "16g", 0.125, 0.125, 0.4513], ["O", "32h", 0.0953, 0.3613, 0.2891]], "relaxed_in": "r²SCAN", "starting_structure": "a measured one from the Crystallography Open Database"}, "ground_state": {"method": "r²SCAN", "program": "dft", "energy_above_hull_meV_per_atom": 264, "magnetic_order": "none"}, "notes_on_the_results": {"notes": ["The least direct gap is only 1.44 eV in r²SCAN, whose gaps are usually too narrow, so the electronic permittivity and the figures that grow with it may be too large. In our tests r²SCAN's ε∞ was 7% above measurement in GaAs, but 29% in Cu₂O, whose band edge has d states.", "Of the 2.67 that the ions add to the mean permittivity, 0.60 comes from the vibration at 60 cm⁻¹ (kinetic energy 73% O and 17% C), 0.43 from that at 169 cm⁻¹ (74% K, 16% O and 10% C) and 0.37 from that at 181 cm⁻¹ (58% K, 28% O and 14% C). The polar vibrations' mean frequency, weighted by what each adds and taken over inverse squares, is 104 cm⁻¹.", "The lowest optical vibration's kinetic energy is 45% O, 34% C and 20% K, and the highest one's 64% C and 36% O.", "The structure's symmetry forbids piezoelectricity."]}, "run_times": {"this_property": ["r²SCAN DFPT Γ-point phonons, permittivity and Born charges with their ground state (28 atoms, 75 k-points, further k-points of its own for the field's response): 74 s on 16 vCPUs (AMD EPYC)."]}}